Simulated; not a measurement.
{"formula": "Np2Cl8F", "space_group": "P-1", "property": "electric field gradients and quadrupole couplings", "method": {"name": "r²SCAN+rVV10", "program": "dft", "known_error": "In our tests on 74 crystals, none a known magnet or with a U, 83 quadrupole couplings lay typically 10% from the measured ones, but small ones can be far off, and in four salts with nearly degenerate d orbitals Fe's Mössbauer splittings were mostly 1.6 to 3 times too large."}, "notes": ["The gradients are for atoms at rest. Vzz is the tensor's principal value of largest size. A coupling is the size of eQVzz/h, for the isotope's tabulated quadrupole moment Q (Stone, IAEA, INDC(NDS)-0833, 2021). A site's number counts its element's sites in the structure's order.", "Spin–orbit coupling is left out, which can move the gradients at and beside Np. In our tests it moved some heavy elements' by next to nothing, and Bi's in Bi₂Se₃ by over half.", "The gradients are those of the magnetic state, whose order, uneven filling of the orbitals or slight distortion can give a site a gradient or an asymmetry that the structure's symmetry forbids. Where it makes a site's atoms differ, the largest is given. An NQR line leaves out the hyperfine field of that order, which would split it.", "The remaining notes are on the crystal's structure and ground state.", "A partly filled 5f shell has several states in r²SCAN, and a calculation can end in one that is up to 0.1 eV per atom above the lowest, with another gap and another ranking of the magnetic orders. An order of the 5f electrons can distort a crystal far more here than it really does: in our tests it strained a cubic one by 3.5%.", "The ground state's moments on neptunium are the spins alone, without the orbital moments that spin–orbit coupling brings. The real moments on neptunium, and their order, may be quite different, or they may vanish.", "r²SCAN puts the filled 5f levels of neptunium too high and the empty ones too low, so the real gap may be much wider than r²SCAN's, as it was by 1.5 to 2 eV in our tests of three dioxides.", "r²SCAN+rVV10 can choose the wrong magnetic order, or give one to a crystal that really has none."], "caution": "Some of these results are doubtful; see the notes after them.", "values": {"sites": {"Np": {"Vzz_1e21_V_per_m2": null}, "Cl1": {"Vzz_1e21_V_per_m2": -6.76, "asymmetry": 0.87, "Vzz_axis": "at 89° to its shortest bond (to Np)", "isotope": "35Cl", "quadrupole_coupling_size_MHz": 13.4, "highest_NQR_line_MHz": 7.47}, "Cl2": {"Vzz_1e21_V_per_m2": 5.75, "asymmetry": 0.93, "Vzz_axis": "at 35° to its shortest bond (to Np)", "isotope": "35Cl", "quadrupole_coupling_size_MHz": 11.4, "highest_NQR_line_MHz": 6.45}, "Cl3": {"Vzz_1e21_V_per_m2": 5.87, "asymmetry": 0.17, "Vzz_axis": "towards a neighbouring Np", "isotope": "35Cl", "quadrupole_coupling_size_MHz": 11.6, "highest_NQR_line_MHz": 5.83}, "Cl4": {"Vzz_1e21_V_per_m2": 5.64, "asymmetry": 0.41, "Vzz_axis": "towards a neighbouring Np", "isotope": "35Cl", "quadrupole_coupling_size_MHz": 11.1, "highest_NQR_line_MHz": 5.72}, "F": {"Vzz_1e21_V_per_m2": 7.25, "asymmetry": 0.16}}}, "structure": {"cell": {"a": 6.961, "b": 7.008, "c": 7.331, "alpha": 70.67, "beta": 87.89, "gamma": 68.7}, "sites": [["Np", "2i", 0.0102, 0.1829, 0.2009], ["Cl", "2i", 0.0821, 0.1576, 0.5707], ["Cl", "2i", 0.1111, 0.524, 0.1733], ["Cl", "2i", 0.3568, 0.6149, 0.7702], ["Cl", "2i", 0.3849, 0.9672, 0.223], ["F", "1a", 0, 0, 0]], "relaxed_in": "r²SCAN+rVV10", "starting_structure": "a calculated one from the Alexandria database"}, "ground_state": {"method": "r²SCAN+rVV10", "program": "dft", "energy_above_hull_meV_per_atom": 61, "magnetic_order": "ferromagnetic", "kind_of_order_is_decided_in_this_method": false}, "notes_on_the_results": {"notes": ["In 10²¹ V/m², Vzz comes out as +17.0 (asymmetry 0.98) at Np. That isn't given as a value, since the f shell may be partly filled, and this calculation can't be relied on for which of its orbitals are filled.", "By Löwdin's projections, Cl1's p orbital along the axis of Vzz holds 1.84 electrons, and the two across it 1.72 each on average; Cl2's p orbital along the axis of Vzz holds 1.68 electrons, and the two across it 1.80 each on average; Cl3's p orbital along the axis of Vzz holds 1.64 electrons, and the two across it 1.78 each on average. These counts move charge from anions to cations, so they compare only between sites with like neighbours, and to about 0.03 electron. In our tests an imbalance of under 0.2 electron followed the gradient poorly.", "Where the asymmetry is near 1, Vzz's sign and axis say little.", "The remaining notes are on the crystal's structure and ground state.", "The crystal's relaxation began in space group C2/m with 11 atoms in the primitive cell, and didn't keep that symmetry.", "The magnetic order is undecided, since the lowest states are too close to rank with confidence."]}, "run_times": {"this_property": ["r²SCAN+rVV10 single point with electric field gradients, 2 runs (22 atoms, spin-polarised): 16 min (160 k-points) and 28 min (320 k-points) on 16 vCPUs (Intel Xeon).", "r²SCAN+rVV10 single point (22 atoms, 160 k-points, spin-polarised): 13 min on 16 vCPUs (Intel Xeon).", "Together these used 15 vCPU-hours."]}}